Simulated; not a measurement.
{"formula": "C8H8ClNO6", "space_group": "P-1", "property": "Bader charges", "method": {"name": "r²SCAN+rVV10, with Bader's analysis of the density", "program": "our DFT code", "known_error": "In our tests on over 100 crystals, our DFT code's and VASP's mean charges of an element differed by 0.01 e in the median, and by about 0.3 e at most, in perchlorates, where our DFT code's match a calculation with all the electrons."}, "notes": ["Sites are numbered by element in the order of the structure's list, and are given only where an element's atoms differ by 0.05 e or more.", "A Bader charge is not an oxidation state: in a salt it's usually smaller, and in an alloy it also counts how the atoms share the space.", "Our own script averages the atoms' charges, and gives any maximum of the density on a bond between two like atoms of a non-metal or metalloid to those atoms.", "The remaining notes are on the crystal's structure and ground state.", "In a crystal of molecules, the gap in r²SCAN+rVV10 was typically 35 to 45% narrower than by G₀W₀ in our tests."], "structure": {"cell": {"a": 4.88, "b": 8.288, "c": 12.155, "alpha": 105.24, "beta": 97.79, "gamma": 96.7}, "sites": [["C", "2i", 0.0061, 0.0096, 0.3284], ["C", "2i", 0.1125, 0.6698, 0.9374], ["C", "2i", 0.1827, 0.0796, 0.7693], ["C", "2i", 0.2088, 0.7473, 0.6596], ["C", "2i", 0.3556, 0.746, 0.0303], ["C", "2i", 0.3845, 0.9099, 0.0893], ["C", "2i", 0.3955, 0.0013, 0.8131], ["C", "2i", 0.4029, 0.8313, 0.7569], ["H", "2i", 0.0449, 0.538, 0.1766], ["H", "2i", 0.1189, 0.2347, 0.456], ["H", "2i", 0.171, 0.9565, 0.3688], ["H", "2i", 0.1678, 0.2105, 0.8087], ["H", "2i", 0.2047, 0.6174, 0.6113], ["H", "2i", 0.2289, 0.9842, 0.0654], ["H", "2i", 0.437, 0.2339, 0.2116], ["H", "2i", 0.5023, 0.6638, 0.0482], ["O", "2i", 0.0791, 0.2572, 0.0877], ["O", "2i", 0.1246, 0.509, 0.8832], ["O", "2i", 0.2482, 0.356, 0.6196], ["O", "2i", 0.3075, 0.5032, 0.39], ["O", "2i", 0.3427, 0.6725, 0.2617], ["O", "2i", 0.4255, 0.8032, 0.4638], ["N", "2i", 0.0129, 0.8284, 0.62], ["Cl", "2i", 0.4546, 0.6544, 0.3745]], "relaxed_in": "r²SCAN+rVV10", "starting_structure": "a measured one from the Crystallography Open Database"}, "values": {"mean_charges_e": {"C": 0.33, "H": 0.25, "O": -1.11, "N": -1.34, "Cl": 3.31}, "charges_of_unlike_sites_e": {"C1": 0.47, "C2": 1.65, "C3": 0.04, "C4": 0.51, "C5": -0.01, "C6": -0.02, "C7": 0.01, "C8": 0.01, "H1": 0.65, "H2": 0.52, "H3": 0.17, "H4": 0.12, "H5": 0.18, "H6": 0.12, "H7": 0.15, "H8": 0.11, "O1": -1.24, "O2": -1.21, "O3": -1.04, "O4": -1.06, "O5": -1.05, "O6": -1.05}, "mean_basin_volumes_Å3": {"C": 9.6, "H": 4.5, "O": 16.6, "N": 13.2, "Cl": 5.4}}, "ground_state": {"method": "r²SCAN+rVV10", "program": "our DFT code", "energy_above_hull_meV_per_atom": 529, "magnetic_order": "none"}, "notes_on_the_results": {"notes": ["The remaining notes are on the crystal's structure and ground state.", "Its volume ends 7% smaller than in the measured structure from which it began. The calculation leaves out thermal and zero-point expansion."]}, "run_times": {"this_property": ["Our DFT code, r²SCAN+rVV10 single point with Bader charges (48 atoms, 96 k-points): 35 s on 16 vCPUs (AMD EPYC)."]}}